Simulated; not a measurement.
{"formula": "Li2BaHfCl8", "space_group": "C2/m", "property": "refractive index and optical absorption", "method": {"name": "r²SCAN+rVV10 by independent particles, moved to HSE06's gap, without excitons, local fields, phonons or spin–orbit coupling", "program": "dft", "known_error": "In our tests on 54 crystals with direct gaps over 1.2 eV, it missed the refractive index measured below the gap by 3% on average, while Abbe numbers were about a quarter too high, and absorption near the edge was often only half the measured."}, "notes": ["The onsets rest on HSE06's gap, which is too narrow in such halides, and leave out excitons, which lower a real edge and so take back part of that error. In our tests on five, that gap lay from 1.5 eV under the measured edge of absorption to 0.3 above it.", "The remaining notes are on the crystal's structure and ground state.", "The gap of a halide in r²SCAN+rVV10 is typically 25 to 35% too narrow, by our tests."], "caution": "The crystal's structure or ground state is in some doubt; see the notes after the results.", "structure": {"cell": {"a": 9.252, "b": 7.973, "c": 8.677, "beta": 99.95}, "sites": [["Li", "4i", 0.452, 0, 0.7883], ["Ba", "2a", 0, 0, 0], ["Hf", "2c", 0, 0, 0.5], ["Cl", "4i", 0.2633, 0, 0.5175], ["Cl", "4i", 0.3234, 0, -0.0017], ["Cl", "8j", 0.0235, 0.2163, 0.7065]], "relaxed_in": "r²SCAN+rVV10", "starting_structure": "a calculated one from the Alexandria database"}, "values": {"refractive_index_at_long_wavelengths": 1.75, "electronic_permittivity": 3.07, "refractive_index_at_589_nm": 1.78, "refractive_index_at_589_nm_by_polarisation": {"along b": 1.76, "nearly perpendicular to the ab plane": 1.78, "at 5° from a": 1.81}, "birefringence_at_long_wavelengths": 0.049, "birefringence_at_589_nm": 0.055, "abbe_number": 34, "onset_of_direct_absorption_at_1_per_μm_eV": 5.19, "onset_above_band_gap_eV": 0.39, "onset_of_direct_absorption_at_10_per_μm_eV": 5.53, "direct_absorption_at_589_nm_per_μm": 0, "efficiency_of_an_ideal_solar_cell_0.5_μm_thick_by_direct_absorption_percent": 0.0}, "ground_state": {"method": "r²SCAN+rVV10", "program": "dft", "energy_above_hull_meV_per_atom": 93, "magnetic_order": "none"}, "notes_on_the_results": {"notes": ["Every transition is moved up by 0.91 eV, which makes the least direct gap 4.79 eV, as in HSE06. That is also its band gap.", "The transition across r²SCAN+rVV10's least direct gap, at Γ, is weak: its Kane energy 2|p|²/m is 0.01 eV, as a mean over polarisations. The first transition at that point whose mean Kane energy is 1 eV or more lies 1.58 eV higher.", "Direct absorption that is under 1 per μm, but can still matter in a thick piece, begins at the least direct gap of 4.79 eV.", "Some polarisation reaches 1 per μm at 5.17 eV, and at 5.37 eV all of them do, a spread of 0.20 eV. The first polarisation lies along b and the last perpendicular to the bc plane, 90° apart.", "Up to 12 eV, the mean ε₂, smoothed by 0.1 eV, has peaks of 3.5 at 6.0 eV, 2.2 at 8.0 eV, 3.4 at 9.0 eV and 4.8 at 10.1 eV.", "The remaining notes are on the crystal's structure and ground state.", "The crystal's relaxation moved far from the starting structure."]}, "run_times": {"this_property": ["HSE06 single point with band energies (12 atoms, 18 k-points, bands at 4 k-points): 14 s on 16 vCPUs (Intel Xeon).", "r²SCAN+rVV10 single point with independent-particle optics (12 atoms, 60 k-points, 117 bands, k·p interpolation between the k-points): 81 s on 4 vCPUs (Intel Xeon).", "r²SCAN+rVV10 single point with independent-particle optics (12 atoms, 60 k-points, 1 k-point for the optics, 39 empty bands): 42 s on 4 vCPUs (Intel Xeon).", "Together these used 12 vCPU-minutes."]}}